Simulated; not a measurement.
{"series": "Guests put into the same voids of amorphous Ru₈₀P₂₀, in which only the guest changes", "guest": "Ag", "host": "amorphous Ru₈₀P₂₀", "what": "One extra Ag atom, put in turn into each cell's roomiest void and the roomiest that lies 4.5 Å or more from that, and the lowest way that was found out of the place in which it comes to rest. That can be the site of a host atom, which it has pushed away. These are single hops, often uphill or with neighbours moving too, and not a path across the film.", "method": "Plane-wave PAW DFT in our DFT code, in neutral cells at the host's own lattice, with a Gaussian smearing of 0.1 eV and no vibrational terms. r²SCAN relaxed the atoms to about 0.025 eV/Å, and ran climbing-image elastic bands to 0.06, at the one k-point (¼, ¼, ¼) and without the program's default test that a top has only one unstable direction. Its energies are single points with a search for lower electronic states, on a shifted 2×2×2 mesh, with a smooth cutoff centred on 510 eV, and are extrapolated to no smearing. PBEsol and RPBE have the same structures, scaled to the host's volume in that functional, with no relaxation or search of their own, so a very low barrier can come out negative. They start from r²SCAN's state, or for a foreign guest from V to Ni afresh, with a moment on it.", "search": "The learned potential PET-MAD-S 1.6 let the guest fall, up to six times, to any lower state that it found within 2 Å or behind a barrier under 0.3 eV. It then pulled it in up to 16 directions until it rested in a well 2 Å or more away, and relaxed up to six of those paths. r²SCAN ran up to four of the lowest. From r²SCAN's start, another learned potential then made bands to up to 32 points around the guest, and r²SCAN ran up to three of the lowest. Where r²SCAN met a lower start, both searches proposed again from there, for up to six rounds in all. r²SCAN's lowest band from the last start that moves the guest 1.8 Å or more is given, with any that ends in a well preferred.", "definitions": "The solution energy is the cell's with the guest, less the host's and that of an atom of the guest's element. Where the host relaxed to a lower state once the guest was taken out, that state is the reference (host_settled_by_eV). The barrier is the path's top over its start, and the top over the element is the sum of those two. Any settling of the glass along the path counts in its top and end. Where the guest's resting place includes the chief moves of a still lower state, which the same cell reached once a guest was taken out in another run, that one is the reference (host_settled_in_another_run_by_eV). An element's reference is its crystal, relaxed in each functional: face-centred cubic Ag. A rate is (kT/h) exp(−barrier/kT), with that prefactor assumed, for a guest that is already at the start. It ignores the hop back, and so is no rate of diffusion. Neighbours lie within 0.45 Å of the sum of the two covalent radii. Charges and volumes are Bader's, and are null where the program warned of unstable basins at or beside the guest, and for Be, whose charges proved erratic. Moments are Hirshfeld's, and in a host that is otherwise no magnet a small one on the cell alone may be an artefact. atoms_near lists those within 3.6 Å of the guest, by their x, y and z from it in Å. band is at the one k-point, and gives each image's distance of the guest from its start in Å, and its energy in eV. Of the other bands, an unfinished one was usually stopped as too high, so its top is no saddle, and one to no well ends under 0.05 eV below its top. band's_warnings are the program's own codes. estimated_change_at_a_relaxed_volume_eV comes from the pressures and the bulk modulus, and isn't included in any value.", "lab_check": "This missed its check. In 16 scored cases in Pd–Cu–Si and Fe–Ni–B glasses, the main method's mean barrier was on average 58% from the measured activation energy of diffusion (as tabulated by Faupel et al., Rev. Mod. Phys., 2003), and too low in all, where our mark was 25%. So these single hops' barriers and rates shouldn't be taken for those of long-range diffusion. Changes between guests in one glass were off by a mean of 0.84 eV, or 95% of their measured size, and 29 of the 45 over 0.3 eV had the right sign. No solution energy was checked.", "known_errors": "Sites differ, so in nitrides and carbides a case's mean solution energy has a standard error of about 0.24 eV (34% of its typical size), and its mean barrier one of 0.23 eV (18%). In other hosts those are 0.16 eV (26%) and 0.18 eV (16%). A missed path leaves a barrier too high, and a missed site leaves a solution energy too high and usually its barrier too low. A settling of the glass that no run exposed counts as binding, and leaves a solution energy too low. The later rounds of the search lowered the first round's top by over 0.1 eV in 161 of 791 voids. In 5% of hops the motion across the top is chiefly the host's, so the barrier of the guest's own step may differ. In 15 cases, a search twice as hard from another seed moved 90 solution energies by a mean of 0.24 eV (31% of their mean size): 22 down and 14 up by over 0.1 eV, and at worst by 2.0. It moved 88 barriers by a mean of 0.29 eV (22% of their mean size): 22 down and 24 up by over 0.1 eV, and at worst by 2.5. It moved those 15 cases' mean barriers by a mean of 0.16 eV (12% of their mean size). Going from the one k-point to the mesh moved 1309 barriers of voids and vacancies by a mean of 0.05 eV (5% of their mean size), and a 3×3×3 mesh then moved 16 voids' barriers by a mean of 0.02 eV (1% of their mean size). VASP's r²SCAN, on the same structures, differed from 23 barriers by a mean of 0.005 eV (0.5% of their mean size). The test of a top's order left 13 voids' barriers unchanged, 12 of them in metallic glasses. Three more, in trial cells of nitrides, gave no comparison, as the repeat found a lower start. No larger cell was tried.", "the_host": {"cells": "3 periodic cells with no surface, chosen from four or five for a low energy and no strong Bragg peak, though so small a cell can be partly ordered or demixed. Learned potentials quenched them from the melt (NEP89, under 1 GPa, at about 2 and 40 K/ps). The learned PET-MAD-S 1.6 annealed each briefly and kept whichever of 500 or more local disturbances, swaps of unlike atoms among them, lowered it, and r²SCAN relaxed it to about zero stress. Such a glass can still settle further, and a deposited film can be more porous, less pure or crystalline.", "atoms_in_a_cell": {"P": 20, "Ru": 80}, "in_r²SCAN_without_spin": {"density_g_cm3": 10.66, "one_cell's_rough_bulk_modulus_GPa": 290, "states_at_the_Fermi_level_per_eV_and_atom": 0.82, "mean_Bader_charges_e": {"P": -0.18, "Ru": 0.04}}}, "over_the_voids": {"solution_energy_eV": {"count": 6, "mean": {"r²SCAN": 1.85, "PBEsol": 1.64, "RPBE": 1.75}, "r²SCAN's_range": [1.36, 2.31], "r²SCAN's_standard_error": 0.17, "methods'_agreement_beyond_0.05_eV": {"on_each_member's_sign": {"agree": 6, "disagree": 0}, "on_each_pair's_order": {"agree": 13, "disagree": 0, "too_close_to_tell": 2}}}, "barrier_eV": {"count": 6, "mean": {"r²SCAN": 1.73, "PBEsol": 1.82, "RPBE": 1.61}, "r²SCAN's_range": [0.62, 2.98], "r²SCAN's_standard_error": 0.38, "methods'_agreement_beyond_0.05_eV": {"on_each_member's_sign": {"agree": 6, "disagree": 0}, "on_each_pair's_order": {"agree": 14, "disagree": 0, "too_close_to_tell": 1}}}, "top_over_the_element_eV": {"count": 6, "mean": {"r²SCAN": 3.58, "PBEsol": 3.46, "RPBE": 3.36}, "r²SCAN's_range": [2.74, 4.75], "r²SCAN's_standard_error": 0.27, "methods'_agreement_beyond_0.05_eV": {"on_each_member's_sign": {"agree": 6, "disagree": 0}, "on_each_pair's_order": {"agree": 13, "disagree": 1, "too_close_to_tell": 1}}}}, "voids": [{"cell": 1, "took_the_site_of_a_host_atom": "Ru", "solution_energy_eV": {"r²SCAN": 1.36, "PBEsol": 1.23, "RPBE": 1.3}, "barrier_eV": {"r²SCAN": 2.25, "PBEsol": 2.35, "RPBE": 2.16}, "top_over_the_element_eV": {"r²SCAN": 3.61, "PBEsol": 3.58, "RPBE": 3.47}, "end_over_start_eV": {"r²SCAN": 1.86, "PBEsol": 1.84, "RPBE": 1.76}, "log10_of_the_hop's_rate_per_s": {"100 °C": {"r²SCAN": -17.4, "PBEsol": -18.8, "RPBE": -16.3, "spread": 2.5}, "400 °C": {"r²SCAN": -3.7, "PBEsol": -4.4, "RPBE": -3.0, "spread": 1.4}}, "in_r²SCAN": {"start's_distance_from_the_void_Å": 2.0, "at_the_start": {"neighbours": {"P": {"count": 2, "shortest_Å": 2.51, "mean_Å": 2.54}, "Ru": {"count": 10, "shortest_Å": 2.65, "mean_Å": 2.89}}, "charge_e": 0.04, "volume_Å³": 14.7, "moment_μB": 0.0, "atoms_near": "P 0.36 -2.11 -1.30; P -0.70 1.59 1.90; Ru -2.45 0.46 0.90; Ru 2.17 -0.89 1.36; Ru 2.15 -0.68 -1.51; Ru -1.20 2.38 -0.57; Ru 1.19 2.44 0.58; Ru -1.89 -1.75 -1.06; Ru -0.40 -0.16 -2.86; Ru 0.00 -2.43 1.63; P 2.93 0.96 0.44; Ru -2.84 0.53 -1.68; Ru -0.94 -0.47 3.17; Ru 1.23 1.03 3.09; P -0.44 2.09 -2.78"}, "host_atoms_displaced_over_1_Å_at_the_start": {"P": 1, "Ru": 4}, "rise_in_the_cell's_pressure_on_insertion_GPa": 3.99, "estimated_change_at_a_relaxed_volume_eV": {"solution_energy": -0.24, "barrier": -0.15}, "at_the_top": {"neighbours": {"P": {"count": 3, "shortest_Å": 2.42, "mean_Å": 2.53}, "Ru": {"count": 8, "shortest_Å": 2.53, "mean_Å": 2.73}}, "charge_e": 0.05, "volume_Å³": 13.6, "moment_μB": 0.0, "atoms_near": "P -1.04 -1.95 0.98; Ru 0.64 -2.33 -0.73; Ru 0.23 1.84 1.73; P 1.99 0.32 1.56; P -1.41 1.21 -1.85; Ru -2.12 1.59 0.41; Ru -1.35 -1.15 -2.04; Ru 0.87 0.44 -2.54; Ru 2.60 0.91 -0.62; Ru 0.18 2.77 -0.84; Ru 1.12 -1.68 2.12; P -1.62 0.77 2.84"}, "moving_most_across_the_top": "P, 2.4 Å from the guest", "at_the_end": {"neighbours": {"P": {"count": 2, "shortest_Å": 2.5, "mean_Å": 2.59}, "Ru": {"count": 9, "shortest_Å": 2.46, "mean_Å": 2.74}}, "charge_e": 0.01, "volume_Å³": 13.9, "moment_μB": 0.0}, "jump_Å": 2.66, "neighbours_left_behind": 8, "other_atoms_that_moved_over_1_Å": ["P 2.1", "Ru 2.1"], "band": [[0.0, 0.0], [0.3, 0.31], [0.7, 1.45], [1.2, 2.12], [1.5, 2.33], [1.6, 2.29], [1.6, 2.0], [2.0, 2.16], [2.6, 2.04], [2.7, 1.82], [2.7, 1.66]], "other_bands'_tops_eV": ["2.67 (unfinished)", "3.56 (unfinished)", "3.82 (unfinished)", "5.72 (unfinished)"], "moved_with_spin": false, "rise_in_the_cell's_pressure_from_start_to_top_GPa": 1.09}}, {"cell": 1, "solution_energy_eV": {"r²SCAN": 2.31, "PBEsol": 2.16, "RPBE": 2.25}, "barrier_eV": {"r²SCAN": 0.86, "PBEsol": 1.07, "RPBE": 0.76}, "top_over_the_element_eV": {"r²SCAN": 3.17, "PBEsol": 3.24, "RPBE": 3.01}, "end_over_start_eV": {"r²SCAN": 0.02, "PBEsol": 0.33, "RPBE": 0.0}, "log10_of_the_hop's_rate_per_s": {"100 °C": {"r²SCAN": 1.3, "PBEsol": -1.6, "RPBE": 2.7, "spread": 4.3}, "400 °C": {"r²SCAN": 6.7, "PBEsol": 5.1, "RPBE": 7.5, "spread": 2.4}}, "in_r²SCAN": {"start's_distance_from_the_void_Å": 0.6, "at_the_start": {"neighbours": {"P": {"count": 2, "shortest_Å": 2.36, "mean_Å": 2.43}, "Ru": {"count": 10, "shortest_Å": 2.56, "mean_Å": 2.78}}, "charge_e": -0.04, "volume_Å³": 13.3, "moment_μB": 0.0, "atoms_near": "P 0.86 1.92 1.06; P 0.03 -2.49 0.15; Ru 1.56 -1.35 -1.51; Ru -0.64 2.15 -1.24; Ru -0.95 -1.39 2.02; Ru -1.59 1.58 1.42; Ru -2.00 -1.71 -0.64; Ru 1.85 -1.36 1.46; Ru -0.77 -0.22 -2.60; Ru 2.08 1.54 -0.90; Ru -2.90 0.74 -1.05; Ru 1.22 0.76 3.02; P -3.16 -0.38 1.07"}, "host_atoms_displaced_over_1_Å_at_the_start": {"P": 1}, "rise_in_the_cell's_pressure_on_insertion_GPa": 3.76, "estimated_change_at_a_relaxed_volume_eV": {"solution_energy": -0.22, "barrier": -0.18}, "at_the_top": {"neighbours": {"P": {"count": 2, "shortest_Å": 2.47, "mean_Å": 2.68}, "Ru": {"count": 9, "shortest_Å": 2.6, "mean_Å": 2.79}}, "charge_e": -0.02, "volume_Å³": 14.7, "moment_μB": 0.0, "atoms_near": "P 0.32 -1.87 1.58; Ru 2.38 -0.32 -1.01; Ru -1.29 -1.85 -1.43; Ru -2.07 1.27 -1.16; Ru -0.78 -0.16 2.57; Ru -0.82 2.21 1.42; Ru 0.39 2.48 -1.16; Ru -0.05 0.48 -2.75; P 1.64 2.25 0.80; Ru 2.44 -0.85 1.51; Ru 1.04 -2.17 -2.02; P -3.10 0.93 0.80; Ru -1.86 -2.60 1.31"}, "moving_most_across_the_top": "Ru, 2.6 Å from the guest", "at_the_end": {"neighbours": {"P": {"count": 2, "shortest_Å": 2.5, "mean_Å": 2.62}, "Ru": {"count": 10, "shortest_Å": 2.75, "mean_Å": 2.87}}, "charge_e": 0.02, "volume_Å³": 15.0, "moment_μB": 0.0}, "jump_Å": 2.41, "neighbours_left_behind": 7, "other_atoms_that_moved_over_1_Å": ["Ru 2.8", "Ru 2.2", "Ru 1.9", "Ru 1.2"], "band": [[0.0, 0.0], [0.2, 0.55], [0.6, 0.7], [0.8, 0.85], [1.4, 0.5], [1.5, 0.77], [1.9, 0.64], [2.1, 0.49], [2.1, 0.45], [2.3, 0.06], [2.4, 0.07]], "band's_warnings": ["neb_end_point"], "other_bands'_tops_eV": ["0.85", "1.04 (unfinished)", "1.12 (unfinished)", "1.73 (unfinished)"], "moved_with_spin": false, "rise_in_the_cell's_pressure_from_start_to_top_GPa": 1.36}}, {"cell": 2, "solution_energy_eV": {"r²SCAN": 2.19, "PBEsol": 1.98, "RPBE": 2.03}, "barrier_eV": {"r²SCAN": 1.32, "PBEsol": 1.28, "RPBE": 1.22}, "top_over_the_element_eV": {"r²SCAN": 3.51, "PBEsol": 3.25, "RPBE": 3.25}, "end_over_start_eV": {"r²SCAN": 1.18, "PBEsol": 1.15, "RPBE": 1.09}, "log10_of_the_hop's_rate_per_s": {"100 °C": {"r²SCAN": -4.9, "PBEsol": -4.4, "RPBE": -3.5, "spread": 1.4}, "400 °C": {"r²SCAN": 3.3, "PBEsol": 3.6, "RPBE": 4.0, "spread": 0.7}}, "in_r²SCAN": {"start's_distance_from_the_void_Å": 0.8, "at_the_start": {"neighbours": {"P": {"count": 3, "shortest_Å": 2.47, "mean_Å": 2.63}, "Ru": {"count": 10, "shortest_Å": 2.7, "mean_Å": 2.86}}, "charge_e": 0.07, "volume_Å³": 13.8, "moment_μB": 0.0, "atoms_near": "P 1.11 1.02 -1.96; P -1.81 1.67 0.34; Ru -1.48 -0.96 2.04; Ru -1.79 0.37 -2.00; Ru 0.48 -2.44 1.10; Ru 1.59 -0.37 2.21; Ru 2.38 -1.37 -0.42; Ru 0.14 2.85 -0.34; Ru -1.76 -2.22 -0.67; P 1.49 1.90 1.65; Ru 0.67 -1.14 -2.63; Ru 2.70 1.48 -0.20; Ru -0.79 1.73 2.49; P 0.50 -2.90 -1.18; Ru -3.48 -0.24 -0.06"}, "host_atoms_displaced_over_1_Å_at_the_start": {"P": 2, "Ru": 1}, "rise_in_the_cell's_pressure_on_insertion_GPa": 3.4, "estimated_change_at_a_relaxed_volume_eV": {"solution_energy": -0.17, "barrier": -0.11}, "at_the_top": {"neighbours": {"P": {"count": 2, "shortest_Å": 2.63, "mean_Å": 2.69}, "Ru": {"count": 8, "shortest_Å": 2.57, "mean_Å": 2.78}}, "charge_e": 0.03, "volume_Å³": 14.9, "moment_μB": 0.0, "atoms_near": "Ru -0.19 -0.92 -2.39; Ru 0.19 -2.15 1.44; P -1.95 1.72 0.43; Ru 0.38 0.82 2.47; Ru 1.61 1.96 -0.73; P 2.36 0.62 1.24; Ru -2.57 0.11 -1.10; Ru -2.14 -0.11 1.92; Ru -2.04 -2.07 0.18; P -0.97 1.33 -2.59; P 2.30 -0.38 -2.09; Ru -0.26 3.13 0.82; Ru -0.06 -3.24 -1.07"}, "moving_most_across_the_top": "P, 2.6 Å from the guest", "at_the_end": {"neighbours": {"P": {"count": 2, "shortest_Å": 2.86, "mean_Å": 2.91}, "Ru": {"count": 8, "shortest_Å": 2.57, "mean_Å": 2.71}}, "charge_e": -0.03, "volume_Å³": 15.2, "moment_μB": 0.0}, "jump_Å": 1.92, "neighbours_left_behind": 7, "other_atoms_that_moved_over_1_Å": ["P 2.3", "P 1.3", "P 1.2", "Ru 1.1"], "band": [[0.0, 0.0], [0.1, 0.31], [0.2, 0.7], [0.4, 0.69], [0.5, 1.02], [1.1, 1.17], [1.7, 1.25], [1.8, 1.29], [2.0, 1.1], [2.0, 1.22], [1.9, 1.16]], "band's_warnings": ["neb_end_point"], "other_bands'_tops_eV": ["2.00", "2.82 (unfinished)", "3.43 (unfinished)", "3.54 (unfinished)"], "moved_with_spin": false, "rise_in_the_cell's_pressure_from_start_to_top_GPa": 1.0}}, {"cell": 2, "solution_energy_eV": {"r²SCAN": 1.76, "PBEsol": 1.56, "RPBE": 1.57}, "end_over_start_eV": {"r²SCAN": 2.08, "PBEsol": 2.2, "RPBE": 2.0}, "log10_of_the_hop's_rate_per_s": {"100 °C": {"r²SCAN": -27.4, "PBEsol": -29.5, "RPBE": -24.8, "spread": 4.7}, "400 °C": {"r²SCAN": -9.2, "PBEsol": -10.4, "RPBE": -7.8, "spread": 2.6}}, "in_r²SCAN": {"start's_distance_from_the_void_Å": 4.0, "at_the_start": {"neighbours": {"P": {"count": 2, "shortest_Å": 2.78, "mean_Å": 2.78}, "Ru": {"count": 10, "shortest_Å": 2.69, "mean_Å": 2.86}}, "charge_e": 0.0, "volume_Å³": 15.3, "moment_μB": 0.0, "atoms_near": "Ru 1.94 1.10 -1.51; Ru -1.37 -1.76 1.56; Ru -2.57 -0.67 -0.74; P 0.16 1.67 2.22; P 2.05 -1.31 -1.35; Ru -0.32 2.65 -0.90; Ru -2.11 1.14 1.49; Ru 2.23 1.26 1.21; Ru 0.55 -2.83 -0.62; Ru 0.20 -1.11 -2.75; Ru 1.77 -1.16 2.15; Ru -1.17 0.89 -2.66; P -1.42 -2.41 -1.75; Ru -0.58 -0.15 3.52"}, "host_atoms_displaced_over_1_Å_at_the_start": {"P": 3, "Ru": 8}, "rise_in_the_cell's_pressure_on_insertion_GPa": 3.38, "estimated_change_at_a_relaxed_volume_eV": {"solution_energy": -0.16, "barrier": -0.31}, "at_the_top": {"neighbours": {"P": {"count": 2, "shortest_Å": 2.34, "mean_Å": 2.39}, "Ru": {"count": 8, "shortest_Å": 2.55, "mean_Å": 2.94}}, "charge_e": 0.07, "volume_Å³": 16.4, "moment_μB": 0.0, "atoms_near": "P 1.89 -1.23 0.63; P -2.01 -1.29 0.49; Ru -1.16 1.93 -1.21; Ru 1.51 2.13 0.05; Ru 0.00 -2.47 1.15; Ru -1.26 -2.24 -1.42; Ru -2.72 0.68 1.17; Ru -0.58 2.71 1.43; Ru 1.29 -2.70 -1.25; Ru -2.96 -0.12 -1.48; Ru 1.99 -0.72 -2.80; P 2.30 1.66 -2.10"}, "moving_most_across_the_top": "the guest", "at_the_end": {"neighbours": {"P": {"count": 2, "shortest_Å": 2.5, "mean_Å": 2.64}, "Ru": {"count": 9, "shortest_Å": 2.62, "mean_Å": 2.85}}, "charge_e": 0.06, "volume_Å³": 15.0, "moment_μB": 0.0}, "jump_Å": 3.0, "neighbours_left_behind": 7, "other_atoms_that_moved_over_1_Å": ["Ru 2.5", "Ru 1.2"], "band": [[0.0, 0.0], [0.1, 0.63], [0.1, 1.46], [0.1, 1.77], [0.1, 1.26], [0.2, 1.84], [0.5, 1.82], [0.7, 2.06], [1.9, 2.91], [3.0, 2.41], [3.0, 2.02]], "other_bands'_tops_eV": ["2.93", "2.12 (to no well)", "3.50 (unfinished)", "3.71 (unfinished)"], "proposed_paths_that_gave_no_band": 1, "moved_with_spin": false, "rise_in_the_cell's_pressure_from_start_to_top_GPa": 2.35}}, {"cell": 3, "solution_energy_eV": {"r²SCAN": 2.12, "PBEsol": 1.91, "RPBE": 2.03}, "barrier_eV": {"r²SCAN": 0.62, "PBEsol": 0.57, "RPBE": 0.53}, "top_over_the_element_eV": {"r²SCAN": 2.74, "PBEsol": 2.49, "RPBE": 2.57}, "end_over_start_eV": {"r²SCAN": 0.21, "PBEsol": 0.31, "RPBE": 0.19}, "log10_of_the_hop's_rate_per_s": {"100 °C": {"r²SCAN": 4.5, "PBEsol": 5.1, "RPBE": 5.7, "spread": 1.2}, "400 °C": {"r²SCAN": 8.5, "PBEsol": 8.9, "RPBE": 9.2, "spread": 0.7}}, "in_r²SCAN": {"start's_distance_from_the_void_Å": 0.4, "at_the_start": {"neighbours": {"P": {"count": 2, "shortest_Å": 2.37, "mean_Å": 2.63}, "Ru": {"count": 10, "shortest_Å": 2.63, "mean_Å": 2.81}}, "charge_e": -0.02, "volume_Å³": 14.2, "moment_μB": 0.0, "atoms_near": "P -0.25 2.14 -0.99; Ru -1.76 -1.85 -0.63; Ru 1.87 1.88 0.01; Ru 1.02 -2.38 -0.68; Ru -0.22 1.68 2.08; Ru 1.35 -1.22 2.04; Ru -0.58 0.44 -2.64; Ru -1.66 -0.95 2.03; P -0.37 -2.63 1.12; Ru -2.82 0.69 0.41; Ru 2.95 -0.73 -0.16; Ru 1.89 -0.49 -2.52; P -0.58 -1.84 -2.57; P 2.76 0.60 1.70"}, "host_atoms_displaced_over_1_Å_at_the_start": {"P": 2}, "rise_in_the_cell's_pressure_on_insertion_GPa": 2.97, "estimated_change_at_a_relaxed_volume_eV": {"solution_energy": -0.13, "barrier": 0.0}, "at_the_top": {"neighbours": {"P": {"count": 1, "shortest_Å": 2.41, "mean_Å": 2.41}, "Ru": {"count": 10, "shortest_Å": 2.66, "mean_Å": 2.81}}, "charge_e": -0.03, "volume_Å³": 14.4, "moment_μB": 0.0}, "moving_most_across_the_top": "Ru, 7.6 Å from the guest", "at_the_end": {"neighbours": {"P": {"count": 2, "shortest_Å": 2.8, "mean_Å": 2.85}, "Ru": {"count": 9, "shortest_Å": 2.67, "mean_Å": 2.81}}, "charge_e": 0.01, "volume_Å³": 15.6, "moment_μB": 0.0}, "jump_Å": 1.92, "neighbours_left_behind": 5, "other_atoms_that_moved_over_1_Å": ["Ru 2.1", "P 1.5", "Ru 1.3", "Ru 1.0"], "band": [[0.0, 0.0], [0.0, 0.42], [0.0, 0.59], [0.2, 0.7], [0.4, 0.51], [0.5, 0.44], [1.0, 0.49], [1.6, 0.51], [1.7, 0.61], [1.9, 0.33], [1.9, 0.35]], "band's_warnings": ["neb_end_point"], "other_bands'_tops_eV": ["1.03", "1.31 (to no well)", "1.37 (unfinished)"], "moved_with_spin": false, "rise_in_the_cell's_pressure_from_start_to_top_GPa": 0.04}}, {"cell": 3, "took_the_site_of_a_host_atom": "P", "solution_energy_eV": {"r²SCAN": 1.36, "PBEsol": 1.02, "RPBE": 1.32}, "barrier_eV": {"r²SCAN": 2.37, "PBEsol": 2.49, "RPBE": 2.18}, "top_over_the_element_eV": {"r²SCAN": 3.73, "PBEsol": 3.51, "RPBE": 3.5}, "end_over_start_eV": {"r²SCAN": 1.73, "PBEsol": 1.93, "RPBE": 1.54}, "log10_of_the_hop's_rate_per_s": {"100 °C": {"r²SCAN": -19.1, "PBEsol": -20.7, "RPBE": -16.6, "spread": 4.1}, "400 °C": {"r²SCAN": -4.6, "PBEsol": -5.5, "RPBE": -3.2, "spread": 2.3}}, "host_settled_in_another_run_by_eV": {"r²SCAN": 0.19}, "in_r²SCAN": {"start's_distance_from_the_void_Å": 2.8, "at_the_start": {"neighbours": {"P": {"count": 1, "shortest_Å": 2.7, "mean_Å": 2.7}, "Ru": {"count": 12, "shortest_Å": 2.58, "mean_Å": 2.81}}, "charge_e": -0.03, "volume_Å³": 14.0, "moment_μB": 0.0, "atoms_near": "Ru 0.12 2.56 -0.23; Ru -2.05 -1.36 0.94; Ru 2.24 1.02 0.97; Ru 0.35 -1.89 1.87; Ru 2.14 -1.61 -0.12; P -1.63 1.58 -1.46; Ru -2.03 -0.71 -1.65; Ru -0.38 -2.65 -0.55; Ru 2.19 0.59 -1.65; Ru -2.30 1.41 1.21; Ru 0.52 -1.46 -2.57; Ru 0.06 1.98 2.36; Ru -1.12 -0.16 2.99; Ru 0.25 1.63 -3.03"}, "host_atoms_displaced_over_1_Å_at_the_start": {"P": 3, "Ru": 6}, "rise_in_the_cell's_pressure_on_insertion_GPa": 2.3, "estimated_change_at_a_relaxed_volume_eV": {"solution_energy": -0.05, "barrier": -0.1}, "at_the_top": {"neighbours": {"Ru": {"count": 9, "shortest_Å": 2.56, "mean_Å": 2.71}}, "charge_e": -0.09, "volume_Å³": 15.8, "moment_μB": 0.0, "atoms_near": "Ru 1.81 -0.48 -1.74; Ru -2.62 -0.16 -0.20; Ru -1.64 1.43 1.50; Ru 0.89 1.09 2.32; Ru 1.58 2.19 -0.44; Ru 0.56 -2.67 -0.28; Ru -1.39 -0.83 2.21; Ru -1.12 -1.61 -1.92; Ru 2.44 -1.21 1.01; P 2.84 1.06 1.14; Ru -2.03 -2.80 0.31; Ru 0.77 -1.79 2.95"}, "moving_most_across_the_top": "Ru, 2.7 Å from the guest", "at_the_end": {"neighbours": {"Ru": {"count": 11, "shortest_Å": 2.63, "mean_Å": 2.84}}, "charge_e": -0.08, "volume_Å³": 16.1, "moment_μB": 0.0}, "jump_Å": 2.34, "neighbours_left_behind": 7, "other_atoms_that_moved_over_1_Å": ["Ru 2.7", "Ru 1.8"], "band": [[0.0, 0.0], [0.1, 0.15], [0.4, 0.5], [0.7, 1.0], [0.8, 1.56], [1.3, 1.92], [1.8, 2.23], [2.1, 2.12], [2.4, 1.95], [2.4, 1.76], [2.3, 1.68]], "other_bands'_tops_eV": ["2.67 (unfinished)", "2.76 (unfinished)", "2.97 (unfinished)", "3.38 (unfinished)", "3.80 (unfinished)"], "moved_with_spin": false, "rise_in_the_cell's_pressure_from_start_to_top_GPa": 1.36}}], "run_times": ["a search for paths on the learned potential PET-MAD-S 1.6 (101 atoms): 7,645 s on 16 vCPUs (AMD EPYC).", "r²SCAN relaxations and elastic bands in our DFT code, for a guest in a void, 15 runs (101 atoms): 46 to 165 s each on one H100.", "searches for saddles and their ends with a learned potential, and not DFT, 8 runs (101 atoms): 33 to 153 s each on one shared H100.", "searches for lower electronic states, and single points in r²SCAN, PBEsol and RPBE, in our DFT code, 7 runs (100 to 101 atoms): 36 to 143 s each on one H100.", "a search for paths on the learned potential PET-MAD-S 1.6 (101 atoms): 1,586 s on 4 vCPUs (Intel Xeon).", "r²SCAN relaxation of an element's crystal in our DFT code (1 atoms): 8 s on 8 vCPUs (AMD EPYC).", "PBEsol relaxation of an element's crystal in our DFT code (1 atoms): 6 s on 8 vCPUs (AMD EPYC).", "RPBE relaxation of an element's crystal in our DFT code (1 atoms): 7 s on 8 vCPUs (AMD EPYC).", "searches for lower electronic states, and single points in r²SCAN, PBEsol and RPBE, in our DFT code, 2 runs (100 atoms): 35 to 36 s each on one H200."]}